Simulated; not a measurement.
{"formula": "BiCrSnO6", "space_group": "P4_2nm", "property": "electronic permittivity and Born charges", "method": {"name": "HSE06 perturbation theory, with the ions held, on the structure from r²SCAN+U (U = 1 eV on Cr), in its magnetic order", "program": "dft", "known_error": "In our tests of HSE06 on 15 magnetic insulators, beside four in which it gave no value or didn't finish, the electronic permittivity was typically 6% from the measured one, and no crystal's mean error was much over 10%, except in two compounds of Eu, whose values were 20 and 51% too high."}, "notes": ["The indices and the reflectance, at normal incidence, hold well below the gap and above the vibrations, and the polarisability is by Clausius and Mossotti's relation. A single permittivity is a mean over directions, and the single index and the reflectance follow from the mean electronic permittivity. The principal indices are listed lowest first, and the birefringence is their spread.", "Tensors have x along a and y in the plane of a and b, and a Born tensor is that of the atom at its site's listed position, with a row for each direction of the field. An element's sites are numbered in the structure's order.", "The structure's stability wasn't tested in HSE06.", "The values leave out spin–orbit coupling.", "The remaining notes are on the crystal's structure and ground state.", "In our tests on oxides, the gap in r²SCAN with a U missed measured ones by 0.5 eV on average, and was about as often too wide as too narrow.", "r²SCAN+U can choose the wrong magnetic order, or give one to a crystal that really has none."], "caution": "Some of these results are doubtful; see the notes after them.", "structure": {"cell": {"a": 4.735, "c": 9.557}, "sites": [["Bi", "2a", 0, 0, 0], ["Cr", "2a", 0, 0, 0.3334], ["Sn", "2a", 0, 0, 0.6674], ["O", "4c", 0.1861, 0.1861, 0.4964], ["O", "4c", 0.1921, 0.1921, 0.1744], ["O", "4c", 0.2016, 0.2016, 0.8306]], "relaxed_in": "r²SCAN+U (U = 1 eV on Cr)", "starting_structure": "a calculated one from the Alexandria database"}, "values": {"electronic_permittivity": 5.02, "refractive_index": 2.24, "principal_refractive_indices": [2.184, 2.184, 2.353], "birefringence": 0.169, "reflectance_below_the_gap": 0.147, "electronic_polarisability_Å3_per_formula_unit": 14.7, "electronic_permittivity_tensor": [[4.77, 0, 0], [0, 4.77, 0], [0, 0, 5.53]], "born_charges_e": [{"site": "Bi", "mean": 5.11, "tensor": [[4.99, -0.61, 0], [-0.61, 4.99, 0], [0, 0, 5.35]]}, {"site": "Cr", "mean": 3.37, "tensor": [[3.22, -0.75, 0], [-0.75, 3.22, 0], [0, 0, 3.67]]}, {"site": "Sn", "mean": 4.5, "tensor": [[4.38, -0.59, 0], [-0.59, 4.38, 0], [0, 0, 4.75]]}, {"site": "O1", "mean": -2.23, "tensor": [[-2.16, -0.9, -0.06], [-0.9, -2.16, -0.06], [-0.29, -0.29, -2.36]]}, {"site": "O2", "mean": -2.11, "tensor": [[-2.01, -0.75, 0.11], [-0.75, -2.01, 0.11], [0.13, 0.13, -2.31]]}, {"site": "O3", "mean": -2.15, "tensor": [[-2.12, -0.88, 0.07], [-0.88, -2.12, 0.07], [-0.02, -0.02, -2.21]]}]}, "ground_state": {"method": "r²SCAN+U", "program": "dft", "energy_above_hull_meV_per_atom": 82, "magnetic_order": "antiferromagnetic"}, "notes_on_the_results": {"notes": ["Where the gap without exact exchange is narrow or closed, as it is here, HSE06's electronic permittivity can be far off. In our test on PbS, as HSE06 relaxed it, it was 24% too low.", "The remaining notes are on the crystal's structure and ground state.", "The ground state's band edges weren't searched for again with spin–orbit coupling, so its gap with that may be too wide."]}, "run_times": {"this_property": ["HSE06 single point (36 atoms, 32 k-points, spin-polarised): 2.9 min on 16 vCPUs (Intel Xeon).", "HSE06 DFPT permittivity and Born charges with their ground state (36 atoms, 32 k-points, further k-points of its own for the field's response, spin-polarised): 10 min on 32 vCPUs (AMD EPYC).", "Together these used 6.2 vCPU-hours."]}}